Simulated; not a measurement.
{"material": "amorphous SiO₂/largely crystalline HfO₂ with an oxide layer of 75% Pa and 25% Nb", "family": "dipole layers between amorphous silica and largely crystalline hafnia", "design": {"dopant": "Nb", "codopant": "Pa", "share": 75}, "added_cations_1e14_per_cm2": {"Nb": 1.81, "Pa": 5.44}, "method": "Learned potentials made this structure. NEP89 quenched the two films, and PET-MAD relaxed them, and then, with every mass set to 25 u, melted the middle of the stack at 5000 K, held it at 3200 K for 4.5 ps, cooled it to 1400 K in 9 ps and then to 100 K, and relaxed it. r²SCAN at 500 eV (PAW, Γ point, dipole correction) then relaxed it for up to 12 steps, towards 0.12 eV/Å. Atoms tagged 0 stayed where the potentials put them, and those tagged 2 moved as one body. The undoped stacks' and crystalline oxides' values were calculated beforehand in the DFT code, with the same PAW files. A threshold shift is the vacuum step of a blank, which is the same stack with a layer of HfO₂, less this stack's.", "check_against_measurements": "This method missed its check: for six elements, differences between mean shifts were 0.32 V off, where 0.25 was allowed and predicting no change gives 0.44. That supports a large change's direction, and not its size. The other quantities are unchecked. No measured shift was compared for Nb. No measured shift was compared for Pa.", "limits": "There is no silicon channel, gate metal or fixed charge, and the layer was put at the interface by hand. The potentials have no explicit long-range electrostatics. PET-MAD's energies favour large dipoles more than r²SCAN's do, so it probably exaggerates differences between layers. The slab's free faces can set its gap. The melt's height is fixed by an assumed volume for each oxide, which the added thickness mostly repeats.", "note": "This is one small glass. Its step scatters from glass to glass by 0.6 to 1.2 V, depending on the layer, so only the mean of many is a prediction. A state's shares are as the DFT code divides it among the atoms, and another division would give other shares.", "zero_of_the_shifts": "The blank only adds HfO₂ to HfO₂, which should shift nothing, yet its vacuum step lies 0.26 ± 0.05 V from that of the stack with no layer, for an unknown cause. So the zero of these shifts is unsure by about that much, and those from the blank were mostly more negative than the measured ones. This layer's mean shift is negative from the blank and positive from the stack with no layer, so the calculation doesn't show which way it moves a threshold.", "threshold_shift_of_all_cells_V": {"mean": -0.155, "standard_error": 0.06, "cells": 128, "mean_from_the_stack_with_no_layer": 0.11}, "r2SCAN": {"vacuum_step_hafnia_less_silica_eV": -0.138, "slab_gap_eV": 2.771, "highest_filled_state_shares": {"Si": 0.0, "O": 0.95, "Hf": 0.04, "Pa": 0.0, "Nb": 0.0}, "lowest_empty_state_shares": {"Si": 0.0, "O": 0.1, "Hf": 0.01, "Pa": 0.89, "Nb": 0.0}, "threshold_shift_V": -1.39, "largest_force_left_eV_per_angstrom": 0.522, "dopants": {"Nb": {"effective_coordination_number": 4.33, "oxygen_bond_angstrom": 1.902, "share_of_its_oxygens_on_Si": 0.12, "share_of_its_oxygens_on_Hf": 0.5}, "Pa": {"effective_coordination_number": 5.28, "oxygen_bond_angstrom": 2.173, "share_of_its_oxygens_on_Si": 0.1, "share_of_its_oxygens_on_Hf": 0.81}}, "Si_O_Si_bridges": 44, "oxygens_on_one_Si": 8, "O_O_bonds": 0}, "structure_from_the_learned_potentials": {"cell_angstrom": [10.5, 10.5, 30.0], "elements": "Si O O O O O O O O O Si O Si O O Si Si Si O O O O Si O O O O O Si O O Si O O O Si Si O O O O O O O O Si O Si O O Si Si Si O Si Si Si Si O O Si O O Si O O O Si O O Si O O O Hf Hf Hf O O Hf Hf O O O O Hf O O O Hf O O Hf O O O Hf O O Hf Hf Hf O Hf O O O O Hf O Hf O O O Hf Hf O O O O Hf O Hf O Hf O O O O Hf O O O O O O O Hf O O O O Hf Hf Pa O O O O Pa O O Pa Nb O O Pa Pa Pa Nb O O O O O O O O O O O O", "tags": "1011111110001011000010010010010011111100010010001011111110001100110001112112111111112222111212121212212112212222211121222121221212221121112112221111111111111111111111111111", "positions_angstrom": [[5.143, 5.267, 12.039], [1.604, 3.578, 8.742], [9.138, 1.404, 9.906], [2.712, 3.355, 11.057], [5.103, 3.642, 11.863], [7.978, 9.626, 9.858], [6.891, 0.33, 12.004], [6.11, 0.487, 16.45], [5.376, 9.385, 10.613], [5.848, 6.997, 9.105], [1.526, 3.075, 7.209], [8.261, 9.441, 5.478], [9.734, 1.762, 11.387], [1.726, 1.472, 7.144], [9.593, 6.542, 12.014], [2.594, 6.319, 13.622], [8.939, 3.014, 6.124], [4.393, 4.19, 7.151], [9.164, 0.213, 7.601], [5.529, 4.785, 6.093], [4.394, 1.394, 10.415], [5.599, 0.946, 6.307], [9.341, 0.075, 5.984], [1.705, 4.976, 13.898], [7.541, 5.536, 7.662], [2.897, 3.779, 6.546], [3.583, 1.632, 12.877], [0.413, 10.182, 5.722], [8.28, 0.438, 8.922], [1.756, 7.039, 12.395], [4.138, 5.215, 8.384], [7.196, 8.347, 6.11], [1.012, 5.392, 10.507], [7.421, 8.22, 11.948], [8.517, 2.338, 12.375], [7.616, 1.204, 13.163], [2.007, 8.679, 9.322], [4.314, 6.0, 10.854], [1.435, 9.415, 7.962], [3.192, 10.084, 6.073], [8.231, 4.339, 5.421], [6.528, 1.911, 14.097], [5.116, 2.912, 7.847], [6.744, 0.899, 8.636], [8.273, 6.671, 9.922], [7.1, 5.345, 6.103], [7.702, 2.66, 7.148], [7.386, 6.855, 8.606], [2.777, 9.806, 10.211], [7.171, 6.848, 5.422], [1.371, 3.824, 10.324], [4.336, 6.488, 9.327], [3.969, 2.477, 11.581], [8.414, 0.121, 14.082], [4.282, 10.357, 9.903], [7.973, 6.744, 11.52], [6.921, 9.515, 11.082], [1.708, 10.411, 6.705], [7.702, 8.119, 7.64], [9.097, 1.572, 5.332], [3.393, 0.826, 14.294], [0.042, 2.491, 14.41], [4.488, 10.1, 8.302], [6.295, 1.896, 7.445], [0.774, 7.984, 10.163], [10.428, 0.628, 12.266], [5.653, 8.899, 6.128], [4.717, 10.113, 6.693], [10.487, 3.394, 6.635], [3.519, 1.975, 15.466], [0.64, 6.772, 11.257], [3.136, 7.532, 9.001], [4.761, 5.977, 24.667], [1.431, 4.518, 18.839], [5.206, 5.958, 19.36], [6.2, 9.48, 23.141], [9.639, 1.931, 18.088], [10.407, 4.892, 16.026], [1.289, 7.455, 18.706], [7.964, 4.065, 20.474], [2.472, 7.711, 20.416], [6.145, 7.139, 14.474], [8.877, 2.267, 20.113], [6.419, 6.0, 21.024], [2.319, 5.979, 24.616], [0.949, 2.479, 23.135], [10.012, 9.479, 24.667], [5.085, 0.73, 22.849], [7.951, 2.834, 16.713], [2.523, 4.298, 20.553], [6.486, 5.782, 17.065], [10.334, 7.729, 22.853], [2.534, 7.711, 16.828], [5.086, 7.728, 22.854], [3.913, 4.34, 18.973], [10.335, 4.23, 22.851], [5.045, 2.64, 19.424], [2.319, 2.48, 24.609], [1.225, 9.381, 21.024], [8.865, 4.228, 24.244], [6.202, 2.479, 23.146], [8.49, 5.062, 16.822], [10.012, 5.979, 24.667], [7.718, 7.64, 20.565], [6.797, 9.439, 21.041], [5.085, 4.228, 22.853], [2.361, 0.727, 22.654], [6.483, 2.466, 21.024], [0.95, 5.98, 23.141], [2.319, 9.483, 24.614], [3.613, 4.227, 24.242], [7.57, 2.482, 24.623], [7.613, 4.225, 22.66], [7.869, 8.762, 16.295], [10.478, 5.892, 19.167], [0.006, 0.564, 14.396], [7.613, 0.734, 22.66], [4.954, 8.187, 16.505], [7.612, 7.729, 22.659], [4.76, 9.478, 24.665], [3.613, 0.727, 24.239], [0.884, 2.585, 17.107], [6.199, 5.978, 23.143], [3.726, 6.055, 20.802], [3.614, 7.727, 24.243], [7.57, 9.482, 24.614], [6.458, 4.221, 19.21], [2.363, 4.231, 22.655], [3.65, 9.496, 20.186], [8.864, 7.728, 24.243], [10.013, 2.478, 24.664], [10.334, 0.728, 22.849], [8.949, 5.856, 20.545], [8.37, 0.293, 18.59], [4.76, 2.476, 24.668], [1.151, 2.576, 20.99], [0.483, 0.607, 18.907], [7.494, 0.733, 20.405], [7.57, 5.98, 24.616], [9.244, 4.161, 18.545], [3.175, 1.733, 18.548], [2.362, 7.729, 22.659], [0.95, 9.479, 23.139], [8.866, 0.728, 24.244], [9.72, 9.138, 17.663], [0.142, 3.092, 11.102], [8.276, 4.938, 14.729], [4.57, 10.168, 14.337], [9.26, 6.67, 17.698], [6.344, 9.209, 15.075], [9.895, 0.488, 16.407], [6.764, 5.713, 11.97], [2.709, 3.29, 17.057], [6.28, 2.33, 15.992], [1.148, 6.028, 20.977], [3.772, 7.353, 18.661], [10.112, 4.477, 14.054], [4.885, 9.371, 18.364], [2.1, 0.771, 20.284], [5.299, 5.853, 15.63], [3.03, 9.552, 17.455], [5.629, 4.127, 15.116], [1.925, 0.156, 14.396], [5.091, 2.887, 17.325], [0.663, 8.439, 16.386], [9.27, 8.442, 19.659], [5.809, 0.753, 19.231], [6.326, 7.729, 19.074], [2.712, 7.369, 14.82], [3.703, 2.585, 20.883], [4.173, 5.767, 13.305], [3.566, 5.61, 16.496]]}, "structure_after_r2SCAN": {"cell_angstrom": [10.5, 10.5, 30.0], "elements": "Si O O O O O O O O O Si O Si O O Si Si Si O O O O Si O O O O O Si O O Si O O O Si Si O O O O O O O O Si O Si O O Si Si Si O Si Si Si Si O O Si O O Si O O O Si O O Si O O O Hf Hf Hf O O Hf Hf O O O O Hf O O O Hf O O Hf O O O Hf O O Hf Hf Hf O Hf O O O O Hf O Hf O O O Hf Hf O O O O Hf O Hf O Hf O O O O Hf O O O O O O O Hf O O O O Hf Hf Pa O O O O Pa O O Pa Nb O O Pa Pa Pa Nb O O O O O O O O O O O O", "tags": "1011111110001011000010010010010011111100010010001011111110001100110001112112111111112222111212121212212112212222211121222121221212221121112112221111111111111111111111111111", "positions_angstrom": [[5.223, 5.325, 11.965], [1.604, 3.578, 8.742], [9.208, 1.428, 9.801], [2.691, 3.412, 11.07], [5.152, 3.726, 11.702], [7.999, 9.663, 9.894], [6.91, 0.235, 12.163], [6.417, 0.652, 16.288], [5.396, 9.451, 10.625], [5.848, 6.997, 9.105], [1.526, 3.075, 7.209], [8.261, 9.441, 5.478], [9.736, 1.923, 11.263], [1.726, 1.472, 7.144], [9.644, 6.568, 11.996], [2.847, 6.384, 13.73], [8.939, 3.014, 6.124], [4.393, 4.19, 7.151], [9.164, 0.213, 7.601], [5.529, 4.785, 6.093], [4.41, 1.475, 10.311], [5.599, 0.946, 6.307], [9.341, 0.075, 5.984], [2.164, 5.037, 14.397], [7.541, 5.536, 7.662], [2.897, 3.779, 6.546], [3.758, 1.73, 12.792], [0.413, 10.182, 5.722], [8.28, 0.438, 8.922], [1.677, 6.788, 12.592], [4.138, 5.215, 8.384], [7.196, 8.347, 6.11], [1.117, 5.499, 10.415], [7.473, 8.22, 11.911], [8.396, 2.416, 12.07], [7.654, 1.38, 13.055], [2.039, 8.724, 9.34], [4.306, 6.08, 10.854], [1.435, 9.415, 7.962], [3.192, 10.084, 6.073], [8.231, 4.339, 5.421], [6.548, 2.134, 13.932], [5.116, 2.912, 7.847], [6.744, 0.899, 8.636], [8.32, 6.691, 9.889], [7.1, 5.345, 6.103], [7.702, 2.66, 7.148], [7.386, 6.855, 8.606], [2.807, 9.86, 10.211], [7.171, 6.848, 5.422], [1.384, 3.908, 10.293], [4.329, 6.507, 9.308], [4.014, 2.566, 11.475], [8.572, 0.509, 14.076], [4.307, 10.411, 9.892], [8.037, 6.757, 11.488], [6.938, 9.528, 11.107], [1.708, 10.411, 6.705], [7.702, 8.119, 7.64], [9.097, 1.572, 5.332], [3.597, 1.011, 14.241], [-0.055, 2.982, 14.202], [4.488, 10.1, 8.302], [6.295, 1.896, 7.445], [0.875, 8.06, 10.302], [10.518, 0.898, 12.194], [5.653, 8.899, 6.128], [4.717, 10.113, 6.693], [10.487, 3.394, 6.635], [3.878, 2.173, 15.359], [0.694, 6.774, 11.291], [3.146, 7.566, 8.98], [5.276, 6.13, 24.484], [1.938, 4.604, 18.667], [5.689, 6.156, 19.192], [6.715, 9.633, 22.958], [10.107, 2.124, 17.952], [10.7, 5.4, 16.367], [1.706, 7.573, 18.551], [8.491, 4.23, 20.354], [2.936, 7.862, 20.276], [6.411, 7.352, 14.35], [9.372, 2.397, 20.009], [6.94, 6.119, 20.819], [2.834, 6.132, 24.433], [1.464, 2.632, 22.952], [10.527, 9.632, 24.484], [5.6, 0.883, 22.666], [8.247, 3.07, 16.56], [3.05, 4.447, 20.398], [6.647, 6.086, 17.109], [10.849, 7.882, 22.67], [2.899, 7.984, 16.745], [5.601, 7.881, 22.671], [4.44, 4.526, 18.834], [10.85, 4.383, 22.668], [5.548, 2.816, 19.288], [2.834, 2.632, 24.426], [1.715, 9.539, 20.83], [9.38, 4.38, 24.061], [6.718, 2.632, 22.963], [8.569, 5.276, 17.052], [10.527, 6.131, 24.484], [8.24, 7.811, 20.377], [7.219, 9.597, 20.875], [5.6, 4.38, 22.67], [2.876, 0.879, 22.471], [6.992, 2.652, 20.826], [1.466, 6.132, 22.958], [2.834, 9.635, 24.431], [4.128, 4.379, 24.058], [8.085, 2.634, 24.44], [8.128, 4.377, 22.477], [8.153, 8.989, 16.15], [10.962, 5.994, 18.982], [0.149, 1.035, 14.299], [8.128, 0.887, 22.477], [5.279, 8.393, 16.349], [8.127, 7.881, 22.476], [5.275, 9.631, 24.482], [4.128, 0.88, 24.056], [1.25, 2.856, 16.812], [6.714, 6.13, 22.96], [4.21, 6.231, 20.649], [4.129, 7.88, 24.06], [8.085, 9.635, 24.431], [7.068, 4.422, 18.947], [2.878, 4.383, 22.472], [4.128, 9.671, 20.071], [9.38, 7.881, 24.06], [10.528, 2.63, 24.481], [10.849, 0.881, 22.666], [9.498, 6.037, 20.438], [8.741, 0.565, 18.346], [5.276, 2.629, 24.485], [1.659, 2.736, 20.813], [0.912, 0.821, 18.749], [7.98, 0.861, 20.229], [8.085, 6.133, 24.433], [9.7, 4.293, 18.497], [3.532, 2.015, 18.427], [2.878, 7.881, 22.476], [1.465, 9.632, 22.956], [9.381, 0.881, 24.061], [9.942, 9.329, 17.487], [0.075, 3.273, 10.955], [8.599, 5.376, 14.978], [4.706, 10.302, 14.293], [9.335, 6.923, 17.937], [6.58, 9.436, 14.91], [10.217, 0.721, 16.284], [6.833, 5.728, 11.91], [3.124, 3.523, 16.924], [6.599, 2.518, 15.844], [1.644, 6.148, 20.772], [4.215, 7.567, 18.537], [10.494, 5.056, 14.409], [5.33, 9.532, 18.294], [2.546, 0.931, 20.11], [5.579, 6.132, 15.556], [3.432, 9.79, 17.439], [5.969, 4.41, 15.084], [2.052, 0.538, 14.355], [5.468, 3.038, 17.201], [0.954, 8.588, 16.326], [9.625, 8.954, 19.592], [6.239, 0.922, 19.085], [6.752, 7.964, 18.954], [3.014, 7.633, 14.703], [4.222, 2.744, 20.739], [4.371, 5.857, 13.29], [3.862, 5.895, 16.411]]}, "run_times": ["melt and quench of 2 cells with the learned potential PET-MAD, 64 runs (172 atoms): 2,257 to 5,533 s each on 4 vCPUs (AMD EPYC, Intel Xeon).", "r²SCAN relaxation, 128 runs (172 atoms): 308 to 2,374 s each on 16 vCPUs (AMD EPYC, Intel Xeon).", "HSE06 single point, 4 runs (172 atoms): 555 to 691 s each on 16 vCPUs (AMD EPYC)."]}